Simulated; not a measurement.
{"formula": "NaCd(BF4)F2", "space_group": "C2", "property": "electric field gradients and quadrupole couplings", "method": {"name": "r²SCAN", "program": "dft", "known_error": "In our tests on 74 crystals, 83 quadrupole couplings of various elements lay typically 10% from the measured ones, and within 25% four times in five, though small ones can be far off."}, "notes": ["The gradients are for atoms at rest. Vzz is the tensor's principal value of largest size. A coupling is the size of eQVzz/h, for the isotope's tabulated quadrupole moment Q (Stone, IAEA, INDC(NDS)-0833, 2021). A site's number counts its element's sites in the structure's order.", "The remaining notes are on the crystal's structure and ground state.", "The gap of a halide in r²SCAN is typically 25 to 35% too narrow, by our tests."], "structure": {"cell": {"a": 4.057, "b": 13.779, "c": 4.162, "beta": 91.54}, "sites": [["Na", "2a", 0, 0, 0], ["Cd", "2b", 0, 0.3584, 0.5], ["B", "2b", 0, 0.6639, 0.5], ["F", "2a", 0, 0.4102, 0], ["F", "2b", 0, 0.9225, 0.5], ["F", "4c", 0.1909, 0.6064, 0.7043], ["F", "4c", 0.2032, 0.7251, 0.3158]], "relaxed_in": "r²SCAN", "starting_structure": "a calculated one from the Alexandria database"}, "values": {"sites": {"Na": {"Vzz_1e21_V_per_m2": -0.8, "asymmetry": 0.32, "isotope": "23Na", "quadrupole_coupling_size_MHz": 2.01, "highest_NQR_line_MHz": 1.02}, "Cd": {"Vzz_1e21_V_per_m2": 8.06, "asymmetry": 0.48}, "B": {"Vzz_1e21_V_per_m2": 0.29, "asymmetry": 0.73, "Vzz_axis": "at 89° to its shortest bond (to F)", "isotope": "11B", "quadrupole_coupling_size_MHz": 0.287, "highest_NQR_line_MHz": 0.156}, "F1": {"Vzz_1e21_V_per_m2": 7.47, "asymmetry": 0.24}, "F2": {"Vzz_1e21_V_per_m2": 7.06, "asymmetry": 0.18}, "F3": {"Vzz_1e21_V_per_m2": 15.3, "asymmetry": 0.03}, "F4": {"Vzz_1e21_V_per_m2": 14.8, "asymmetry": 0.24}}}, "ground_state": {"method": "r²SCAN", "program": "dft", "energy_above_hull_meV_per_atom": 66, "magnetic_order": "none"}, "notes_on_the_results": {"notes": ["By Löwdin's projections, B's p orbital along the axis of Vzz holds 0.51 electrons, and the two across it 0.52 each on average. These counts move charge from anions to cations, so they compare only between sites with like neighbours, and to about 0.03 electron. In our tests an imbalance of under 0.2 electron followed the gradient poorly."]}, "run_times": {"this_property": ["r²SCAN single point with electric field gradients (9 atoms, 336 k-points): 17 s on 4 vCPUs (Intel Xeon).", "r²SCAN single point (9 atoms, 336 k-points): 24 s on 4 vCPUs (Intel Xeon).", "Together these used 2.7 vCPU-minutes."]}}